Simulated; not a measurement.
{"property": "adsorption energy", "adsorbate": "Hf(NMe2)4", "adsorbate_name": "tetrakis(dimethylamido)hafnium", "adsorbate_formula": "C8H24HfN4", "surface": "a free monolayer of MoSe₂", "series": ["Adsorption of Hf(NMe2)4 on layered materials, changing the material"], "definition": "The energy of the slab with one adsorbate, less those of the relaxed clean slab and the free adsorbate, so that a negative one means binding. It has no zero-point, thermal or spin–orbit term.", "method": "Plane-wave PAW DFT, with a dipole correction and Gaussian smearing of 0.01 eV, extrapolated to none. r²SCAN+rVV10 relaxed the slabs at a cutoff of 570 eV with a shifted 2×2 mesh. rev-vdW-DF2, RPBE-D3, HSE06-D3 and ωB97M-V are self-consistent single points on those structures, at 510 eV (570 for ωB97M-V). D3 is the dftd3 library's, with zero damping for RPBE and Becke–Johnson damping for HSE06. The free adsorbate is in a box, at Γ, relaxed from a conformer that the learned potential OrbMol chose. The DFT code's cutoffs are the middle of a smooth edge, and its single points have its search for lower electronic states. The slab's runs have no spin, and that with the adsorbate was tested for a magnetic state.", "slab": "The sheet has the bulk crystal's lattice, and one atom is held so that it can't drift. Its cell has 32 Se and 16 Mo, and one adsorbate on one side, which is 0.66 per nm².", "search": "The learned potential PET-MAD with D3 and another learned potential proposed poses from 240 starts and 48 further moves. DFT took a few steps in 10 trials, and went on to relax 4. The search was for the whole molecule, and didn't look for its reactions, whose products may lie much lower. Starts were put in contact, so a barrier may lie between the gas and a structure here.", "known_errors": "Against 9 measured energies of hydrocarbons, N₂ and CO on graphite or graphene, r²SCAN+rVV10 passed our check. It missed them by 0.01 eV on average (3% of their mean), and changes between like cases by 0.02 eV (7%). The other methods' errors in the energies were 6% in rev-vdW-DF2 and 6% in RPBE-D3. None of those adsorbates had Hf, so this case counts as unchecked. In 76 adsorptions of molecules on silicon and, less often, its oxide and nitride, mostly weak ones, the mean differences from our values corrected to CCSD(T) were 8% (0.05 eV) for r²SCAN+rVV10, 10% for rev-vdW-DF2, 12% for ωB97M-V, 15% for RPBE-D3 and 17% for HSE06-D3. In 70 random cases, two searches that were at least as thorough as this one differed by over 0.05 eV in five (by up to 1.2 eV, or about 50%), and in a sixth only one of them found a minimum with the molecule whole. So a lower structure is missed in a few per cent or more. In 25 cases, 1.3 to 2 times the area moved the energy by 0.02 eV on average (1%), and 0.19 at most. In 27 cases on nine crystalline faces, a slab half as thick again moved it by 0.01 eV on average (1%) and 0.08 at most, but on rutile TiO₂(110) the thickness moved it by up to 0.3 eV (12%).", "adsorption_energy_eV": {"r²SCAN+rVV10": -0.72, "rev-vdW-DF2": -0.65, "RPBE-D3": -0.86, "HSE06-D3": -1.1, "ωB97M-V": -0.86}, "agreement": "The 5 functionals agree on the sign. They span 0.45 eV, or 63% of r²SCAN+rVV10's value.", "log10_of_the_desorption_rate_per_s": {"about": "Only an estimate, which takes the binding energy for the barrier. Its prefactor of 1e16 per second is assumed, and could be off by two or three powers of ten. Each 0.1 eV of error in the energy is about another, and r²SCAN+rVV10 mostly binds too strongly, so the true rate is probably higher, and may lie outside the range. A reaction may come first.", "150 °C": {"r²SCAN+rVV10": 7, "range_over_the_functionals": [3, 8]}, "300 °C": {"r²SCAN+rVV10": 10, "range_over_the_functionals": [6, 10]}}, "in_r²SCAN+rVV10": {"geometry": {"about": "A bond here is a distance within 0.4 Å of the sum of two covalent radii, or 0.3 Å with H.", "binding": "No atom of it is within bonding distance of the surface, and it has no ordinary hydrogen bond.", "pair_that_comes_nearest_to_a_bond_ang": {"adsorbate H to surface Se": 2.83}, "height_of_its_lowest_C_over_the_outermost_Se_ang": 3.18, "largest_move_in_the_slab_but_for_H_ang": {"Se": 0.02}, "shortest_distance_to_its_periodic_images_ang": 5.97}, "parts_of_the_energy_eV": {"straining_the_slab": 0.0, "straining_the_adsorbate": 0.12, "between_its_periodic_images_without_the_slab": -0.01, "joining_the_two_in_those_shapes": -0.83}, "rVV10's_term_within_the_whole_eV": -0.64, "bader_charges_e": {"net_on_the_adsorbate's_atoms": 0.01}, "dipole_of_the_free_adsorbate_debye": 0.01, "shift_of_the_vacuum_level_on_adsorption_eV": -0.19, "structure": {"about": "In Å, from the slab's nearest atom, with z along the outward normal.", "cell_ang": [[13.222, 0.0, 0.0], [-6.611, 11.45, 0.0], [0.0, 0.0, 27.0]], "adsorbate": ["Hf -1.93 -1.19 4.17", "C -0.25 1.24 3.66", "N -0.27 -0.21 3.53", "C 1.05 -0.74 3.28", "H 0.46 1.57 4.43", "H 0.03 1.73 2.71", "H -1.24 1.62 3.94", "H 1.50 -0.30 2.38", "H 1.01 -1.82 3.13", "H 1.74 -0.52 4.11", "C -3.00 -0.76 7.06", "N -1.85 -0.86 6.19", "C -0.61 -0.76 6.93", "H -3.01 0.20 7.61", "H -3.93 -0.82 6.49", "H -3.01 -1.56 7.81", "H 0.25 -0.79 6.26", "H -0.50 -1.58 7.66", "H -0.56 0.18 7.50", "C -4.22 0.83 3.22", "N -3.75 -0.48 3.59", "C -4.85 -1.39 3.84", "H -3.38 1.49 2.95", "H -4.78 1.30 4.03", "H -4.89 0.79 2.35", "H -4.49 -2.36 4.21", "H -5.55 -0.99 4.59", "H -5.43 -1.60 2.93", "C -2.44 -4.16 3.18", "N -1.63 -3.18 3.87", "C -0.54 -3.81 4.59", "H -3.25 -3.69 2.62", "H -1.84 -4.74 2.46", "H -2.89 -4.89 3.88", "H 0.05 -3.06 5.14", "H -0.90 -4.55 5.32", "H 0.15 -4.33 3.90"], "nearest_atoms_of_the_slab": ["Se 0.00 0.00 0.00", "Se -3.29 -0.01 0.00", "Se 3.31 0.00 0.01", "Se -6.60 0.00 0.01", "Se -3.30 -5.73 0.01", "Se -1.64 -2.86 0.01", "Se -4.95 2.86 0.01", "Se -4.94 -2.87 0.01", "Se 0.01 -5.73 0.01", "Se 1.66 2.85 0.01", "Se 1.66 -2.86 0.01", "Se -1.65 2.85 0.01"]}}, "orbital_levels_from_the_vacuum_eV": {"about": "A thin slab's edges differ from a thick crystal's, and may be those of either face. An empty level within 1.2 eV of the vacuum is left out.", "r²SCAN+rVV10": {"clean_slab_over_the_whole_zone": {"highest_filled": -5.58, "lowest_empty": -4.02}, "free_adsorbate": {"highest_filled": -4.74}, "with_the_adsorbate_on_the_mesh": {"highest_filled": -4.58, "lowest_empty": -3.78, "shares_of_those_on_the_adsorbate": [0.99, 0.0]}}, "HSE06": {"clean_slab_over_the_whole_zone": {"highest_filled": -5.73, "lowest_empty": -3.82}, "free_adsorbate": {"highest_filled": -5.38}, "with_the_adsorbate_on_the_mesh": {"highest_filled": -5.18, "lowest_empty": -3.65, "shares_of_those_on_the_adsorbate": [0.99, 0.0]}}}, "runs_below": "They are those on the slab with its adsorbate, and any that ran out of memory. The references' had like inputs, and are left out with their warnings. The first steps were stopped after six on purpose, which the DFT code can call a failure.", "run_times": ["run in the DFT code that needed more memory, 5 runs: 73 to 2,081 s each on 8 vCPUs (AMD EPYC, Intel Xeon).", "relaxations with a learned potential, and not DFT (85 atoms): 47 s on one shared H100.", "search for poses with the learned potential PET-MAD-S 1.6.0 and D3 (85 atoms): 1,336 s on 16 vCPUs (AMD EPYC).", "r²SCAN+rVV10 first steps from several poses in the DFT code, 3 runs (85 atoms): 944 to 1,156 s each on 8 vCPUs (AMD EPYC, Intel Xeon).", "r²SCAN+rVV10 relaxation, 4 runs (85 atoms): 202 to 785 s each on 8 vCPUs (AMD EPYC, Intel Xeon).", "r²SCAN+rVV10 single point, 2 runs (85 atoms): 547 to 666 s each on 16 vCPUs (AMD EPYC, Intel Xeon).", "rev-vdW-DF2 and RPBE single points (85 atoms): 233 s on 8 vCPUs (Intel Xeon).", "HSE06 single point (85 atoms): 946 s on 16 vCPUs (Intel Xeon).", "run in the DFT code that needed more memory: 3,219 s on 16 vCPUs (AMD EPYC).", "ωB97M-V single point (85 atoms): 4,200 s on 32 vCPUs (Intel Xeon)."]}